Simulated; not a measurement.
{"formula": "Ca2PdAuAs2", "space_group": "P-6m2", "property": "relaxed structure and formation energy", "method": {"name": "r²SCAN", "program": "dft", "known_error": "On compounds other than oxides and halides in our tests, it missed measured formation enthalpies by 0.06 eV per atom and volumes by 1.6% on average. Its competing phases and elements may have used one too. Put on one zero, their energies agreed within 0.13 meV per atom in nine of ten, but about one magnetic run in fifty ended in another state."}, "notes": ["A learned potential took the relaxation's first steps, and DFT finished it. No distortion of lower symmetry was looked for, except any that an order of spins or orbitals brings, so the crystal may be unstable against one.", "The values with spin–orbit coupling rest on a further run, with no atom moved. All the others leave it out.", "The hull is built from a list of measured and predicted phases of these elements, in the same method. Most of those were relaxed by a learned potential and then loosely by DFT, which in a few left the potential's cell as it was.", "In our tests the cohesive energies of 22 transition metals missed by 0.4 eV per atom on average, and a compound carries its elements' errors in proportion.", "The states at the Fermi level are averaged over about 0.1 eV.", "A label such as As1 counts that element's sites, in the structure's order.", "Our list of phases has no other structure of this formula, so none was compared."], "structure": {"cell": {"a": 4.302, "c": 8.229}, "sites": [["Ca", "2g", 0, 0, 0.2401], ["Pd", "1c", "1/3", "2/3", 0], ["Au", "1f", "2/3", "1/3", 0.5], ["As", "1d", "1/3", "2/3", 0.5], ["As", "1e", "2/3", "1/3", 0]], "relaxed_in": "r²SCAN", "before_relaxation": {"source": "a calculated one from the Open Quantum Materials Database", "space_group": "P-6m2", "cell": {"a": 4.339, "c": 8.255}, "sites": [["Ca", "2g", 0, 0, 0.2392], ["Pd", "1c", "1/3", "2/3", 0], ["Au", "1f", "2/3", "1/3", 0.5], ["As", "1d", "1/3", "2/3", 0.5], ["As", "1e", "2/3", "1/3", 0]]}}, "values": {"formation_energy_eV_per_atom": -1.028, "energy_above_hull_meV_per_atom": 0, "cohesive_energy_eV_per_atom": 3.93, "band_gap_eV": 0.0, "states_at_fermi_level_per_eV_per_atom": 0.21, "unenhanced_sommerfeld_coefficient_mJ_per_K2_per_mol_of_atoms": 0.5, "density_g_per_cm3": 6.72, "volume_Å3_per_atom": 21.98, "magnetic_order": "none", "formation_energy_with_spin_orbit_eV_per_atom": -1.032, "band_gap_with_spin_orbit_eV": 0.0, "states_at_fermi_level_with_spin_orbit_per_eV_per_atom": 0.22, "dimensions_of_bonding": 3, "is_polar": false, "nearest_neighbours_Å": {"Au–As": 2.48, "Pd–As": 2.48, "Ca–Pd": 3.17}, "neighbours": {"Ca": "3 Pd at 3.17 Å, 6 As (3 at 3.17 and 3 at 3.28 Å) and 3 Au at 3.28 Å [CaAs₆ octahedron, angles 82 to 96°]", "Pd": "3 As at 2.48 Å and 6 Ca at 3.17 Å [PdAs₃ trigonal plane]", "Au": "3 As at 2.48 Å and 6 Ca at 3.28 Å [AuAs₃ trigonal plane]", "As1": "3 Au at 2.48 Å and 6 Ca at 3.28 Å", "As2": "3 Pd at 2.48 Å and 6 Ca at 3.17 Å"}, "shortest_distances_of_other_pairs_Å": {"Ca–Ca": 3.95}, "lowest_mixture_of_other_formulas": [{"formula": "CaAuAs", "space_group": "P6_3/mmc", "share_of_atoms": 0.5, "formation_energy_eV_per_atom": -0.992, "structure_is_from": "the Materials Project"}, {"formula": "CaPdAs", "space_group": "P-6m2", "share_of_atoms": 0.5, "formation_energy_eV_per_atom": -1.058, "structure_is_by_analogy": true}], "energy_above_that_mixture_meV_per_atom": -3}, "notes_on_the_results": {"notes": ["Through its 6 As, Ca shares faces with 2 Ca, edges with 6 Ca, 3 Pd and 3 Au, and corners with 12 Ca (Ca–As–Ca 134 to 135°), 3 Pd and 3 Au. Through its 3 As, Pd shares edges with 6 Ca, and corners with 6 Ca and 6 Pd (Pd–As–Pd 120°). Through its 3 As, Au shares edges with 6 Ca, and corners with 6 Ca and 6 Au (Au–As–Au 120°).", "The formation energy is relative to fcc Ca, fcc Pd (ferromagnetic in r²SCAN, unlike the real metal; the moments lower that metal by about 10 meV per Pd atom), fcc Au and black As (not its usual form).", "No lower state came from starting with parallel spins."]}, "run_times": {"relaxation_and_ground_state": ["The learned potential PET-MAD, first guess at the structure, which DFT may not use (6 atoms): 15 s on 4 vCPUs (AMD EPYC).", "r²SCAN single point, 5 runs (6 atoms): from 8 s (320 k-points, light settings) to 19 s (864 k-points) on 4 vCPUs (AMD EPYC), summing to 66 s.", "r²SCAN relaxation (6 atoms, 405 k-points, 5 steps): 18 s on 4 vCPUs (AMD EPYC).", "r²SCAN relaxation (6 atoms, 864 k-points, 5 steps): 16 s on 16 vCPUs (AMD EPYC).", "r²SCAN single point with band energies (6 atoms, 405 k-points, bands at 147 k-points): 30 s on 4 vCPUs (AMD EPYC).", "r²SCAN single point with density of states (6 atoms, 196 k-points, 1,568-point k-mesh for the density of states): 23 s on 4 vCPUs (AMD EPYC).", "r²SCAN+SOC single point with density of states (6 atoms, 196 k-points, 1,568-point k-mesh for the density of states): 23 s on 16 vCPUs (AMD EPYC).", "Together these used 21 vCPU-minutes."]}}